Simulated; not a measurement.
{"step": "AlH(CH3)Cl* → Al(CH3)Cl* + H*", "face": "Al₃Ti(110)", "about": "Part of a network of reactions for the thermal atomic layer deposition of Al3Ti on itself. The slab was cut from the crystal at rev-vdW-DF2's lattice (a = 3.833, c = 8.610 Å), and is 8.1 Å thick, with its lowest 57% of atoms held and Al outermost. In rev-vdW-DF2 it had the lowest surface energy of 23 endings of 9 low-index faces that aren't polar, each in its smallest cell, at chemical potentials midway between those of the film's equilibria with its two neighbouring solids. In rev-vdW-DF2's tests of this slab with Cl, CO and an adatom, a finer k-mesh than the energies' moved an energy of adsorption by up to 0.03 eV (1.9%), a wider cell (where the site was the same) by 0.007 eV (0.5%), and more held layers by 0.07 eV (4.5%), where the percentages are of those energies' mean size.", "method": "Plane-wave PAW DFT in our DFT code. rev-vdW-DF2 made the structures and vibrations, from starts that learned potentials proposed, and r²SCAN+rVV10, optB88-vdW and RPBE are single points on those structures. optB88-vdW is close kin to rev-vdW-DF2, so their agreement shows little, and RPBE has no dispersion, so it binds large fragments too weakly. A star marks what is adsorbed. Each fragment is alone in its cell on a clean face, where a film that grows is crowded and rough. Energies are electronic, with no zero-point energy unless they say so. The slab is Al66Ti18, with its lowest 48 atoms held, in a cell of 1.40 nm² by 25 Å, with a dipole correction. Its k-mesh is 2×2 shifted for structures and 3×3 shifted for energies, which are extrapolated from a Gaussian smearing of 0.2 eV. Each energy had a search for lower electronic states. rev-vdW-DF2's also tested for a magnet, and the other methods have spin only where it found one. Wavenumbers are with the slab held still, so by the reduced mass the stretch of a bond to one of its atoms is too low, by up to about half where that atom is much the lighter. Reactants and products are each at their lowest found, and apart, from runs that aren't among those timed here. Free molecules and solids were relaxed in rev-vdW-DF2 too, in cells and meshes of their own, and each method has one cutoff for them and the slab. Atoms count as bonded within 1.22 times the sum of their covalent radii plus 0.1 Å, and hollows of different stacking aren't told apart.", "search": "The learned potential PET-MAD began 18 scans and 40 guesses with the bonds half made, and refined the lowest, which it also tried at 24 other places. Another learned potential climbed from 32 copies of the lowest tops. DFT tried 3 of the lowest paths, and a lower one may exist. Moves between sites and conformers are taken to be faster than the step. One calculator jumped between all these structures, which is the likely cause of any warning on its trajectory's energy.", "known_errors": ["Against 15 barriers of small molecules on Ru, Rh, Ir and NiAl, derived from measurements (three are those of functionals that match molecular beams, one of them RPBE), the mean absolute error was 0.41 eV (46% of the mean size) in rev-vdW-DF2, 0.50 (55%) in r²SCAN+rVV10, 0.35 (39%) in optB88-vdW and 0.16 (18%) in RPBE. On average rev-vdW-DF2 put the 7 from the gas 0.56 eV (77%) too low, the 5 splittings on the surface 0.29 eV (31%) too low and the 3 recombinations 0.28 eV (22%) too high. In rev-vdW-DF2, 29 differences between them of over 0.2 eV (0.87 on average) were 58% off, and 86% had the right sign. So rev-vdW-DF2 missed our pass mark (0.2 eV and 25%, with differences under 50% off and 85% right in sign). RPBE met it. Trends between faces are barely tested. No measured case had a halogen, a precursor or a large ligand, or was on Mo or a silicide.", "In all 26 whole reactions that were checked against tabulated enthalpies (of metal halides, carbonyls and RuO₄), all four methods put the way from the gaseous precursor to the film too far uphill, by a mean 1.6 to 1.9 eV a molecule (47% to 57% of the mean size). Their spread doesn't show this error, and how it's shared among the steps is unknown.", "A random 162 steps were searched again on PET-MAD alone, about three times as hard and from another seed. In rev-vdW-DF2 its top was over 0.1 eV lower (about 14% of a typical barrier) in 24, and that much higher in 11. Only 10 of the lower ones were converged saddles that lead to the products, and those were at most 0.5 eV lower.", "As a test of the program alone, VASP made r²SCAN+rVV10 single points on the same structures for 1099 steps of smaller fragments without spin. Its barriers differed from our DFT code's by a mean 0.004 eV (0.6% of their mean size), and by at most 0.03."], "outcome": "The top is a saddle that was converged on DFT's forces, with a negative curvature along its mode. DFT relaxations from its two sides gave the structures before and after it. Those could stop at 0.05 eV/Å, so either may be a shelf and no true minimum.", "top_above_the_reactants_eV": {"r²SCAN+rVV10": 0.4, "optB88-vdW": 0.39, "RPBE": 0.36}, "top_above_the_free_molecule_eV": {"r²SCAN+rVV10": -1.57, "optB88-vdW": -1.36, "RPBE": -0.77, "signs": "agree"}, "reaction_energy_eV": {"rev-vdW-DF2": 0.0, "r²SCAN+rVV10": 0.01, "optB88-vdW": 0.05, "RPBE": 0.06, "range": "0.06 eV, of values near zero (0.05 eV without RPBE)", "signs": "too near zero to tell"}, "rates": {"about": "By transition-state theory, at kT/h over the highest in free energy of the top and the two sides, with no tunnelling, diffusion or count of equivalent paths. Where two fragments meet, a constant is per site, and is to be multiplied by both coverages. The adsorbate's atoms vibrate harmonically on a rigid slab, with imaginary modes and those under 50 cm⁻¹ raised to that, which understates the entropy of what is loosely bound.", "°C": [200, 300, 400], "forward": {"rev-vdW-DF2_zero_point_change_to_the_top_eV": -0.06, "rev-vdW-DF2_prefactor_over_the_top_at_300_°C_per_s": "2.6e+13", "log10_rate_constant_per_s": {"rev-vdW-DF2": [10.0, 10.7, 11.2], "r²SCAN+rVV10": [9.7, 10.5, 11.0], "optB88-vdW": [9.9, 10.5, 11.0], "RPBE": [10.1, 10.8, 11.2], "range": [0.4, 0.3, 0.2], "range_without_RPBE": [0.3, 0.2, 0.2]}}, "backward": {"rev-vdW-DF2_zero_point_change_to_the_top_eV": -0.05, "rev-vdW-DF2_prefactor_over_the_top_at_300_°C_per_s": "1.5e+13", "log10_rate_constant_per_s": {"rev-vdW-DF2": [9.7, 10.3, 10.8], "r²SCAN+rVV10": [9.5, 10.2, 10.7], "optB88-vdW": [9.9, 10.6, 11.0], "RPBE": [10.4, 10.9, 11.3], "range": [0.9, 0.7, 0.6], "range_without_RPBE": [0.4, 0.4, 0.3]}}, "from_the_gas": {"about": "Of an ideal gas that is trapped at every collision, and then either leaves or takes this step, on 15 sites a nm².", "collisions_per_site_and_s_at_10_Pa": [9100.0, 8300.0, 7600.0], "log10_chance_per_collision": {"rev-vdW-DF2": [0.0, 0.0, 0.0], "r²SCAN+rVV10": [0.0, 0.0, 0.0], "optB88-vdW": [0.0, 0.0, 0.0], "RPBE": [0.0, 0.0, 0.0], "range": [0.0, 0.0, 0.0], "range_without_RPBE": [0.0, 0.0, 0.0]}}}, "in_rev-vdW-DF2": {"apart": {"AlH(CH3)Cl*": "Al to 4 Al and 1 Ti; Cl to 1 Al; H to 1 Al", "Al(CH3)Cl*": "Al to 4 Al and 1 Ti; Cl to 1 Al", "H*": "H to 2 Al and 1 Ti"}, "along_the_path": {"before": {"eV_against_the_top_on_the_structures_mesh": -0.36, "parting_Al1–H7_Å": 1.84, "bonded": "Al to 4 Al and 1 Ti; Cl to 1 Al; H to 1 Al"}, "top": {"eV_against_the_top_on_the_structures_mesh": 0.0, "parting_Al1–H7_Å": 3.11, "bonded": "Al to 4 Al and 1 Ti; Cl to 1 Al; H to 1 Al"}, "after": {"eV_against_the_top_on_the_structures_mesh": -0.1, "parting_Al1–H7_Å": 3.6, "bonded": "Al to 4 Al and 1 Ti; Cl to 1 Al; H to 2 Al"}}, "at_the_top": {"bonds_to_the_slab_Å": {"Al1–Ti(s)": [2.69], "Al1–Al(s)": [2.85, 2.93, 2.95, 2.97], "Cl6–Al(s)": [2.37], "H7–Al(s)": [1.67]}, "own_bonds_Å": {"Al1–C2": 1.97, "C2–H3": 1.1, "C2–H4": 1.1, "C2–H5": 1.1, "Al1–Cl6": 2.4}, "bader_charge_e": -1.25, "bader_charges_e": {"Al1": 1.07, "C2": -0.72, "H3": -0.01, "H4": 0.01, "H5": 0.01, "Cl6": -0.88, "H7": -0.73}, "work_function_eV": {"clean": 4.3, "with_it": 4.48}, "d_band_centre_of_the_bonded_atoms_when_clean_eV": 1.23, "largest_move_of_a_slab_atom_Å": 0.11, "wavenumbers_cm-1": "438i 47 58 67 89 136 170 176 211 279 395 604 621 653 1167 1392 1395 1499 2922 2997 3008", "structure_Å": "Al1 0.00 0.00 1.41; C2 -1.00 0.54 3.03; H3 -2.05 0.78 2.79; H4 -0.99 -0.27 3.77; H5 -0.55 1.43 3.49; Cl6 1.58 -1.51 2.39; H7 2.40 1.99 1.49; Ti(s) 0.13 0.06 -1.28; Al(s) -1.24 -2.10 -0.06; Al(s) 1.49 2.18 0.10; Al(s) 1.57 -2.09 0.09; Al(s) -1.25 2.26 -0.06"}}, "notes": ["No barrier was sought between the gas and its adsorbed state."], "run_times": ["a search for a fragment's poses with the learned potential PET-MAD (91 atoms): 278 s on 16 vCPUs (AMD EPYC).", "a search for a step's saddles with the learned potential PET-MAD (91 atoms): 642 s on 16 vCPUs (AMD EPYC).", "rev-vdW-DF2 search for a saddle and its ends in our DFT code, with the learned potential PET-MAD choosing the steps (91 atoms): 1,605 s on 16 vCPUs (Intel Xeon).", "rev-vdW-DF2 relaxation of a slab in our DFT code (84 atoms): 22 s on 16 vCPUs (AMD EPYC).", "rev-vdW-DF2 single point on a slab in our DFT code, with a search for lower electronic states, 3 runs (84 to 91 atoms): 16 to 503 s each on 16 vCPUs (AMD EPYC, Intel Xeon).", "r²SCAN+rVV10 single point on a slab in our DFT code, with a search for lower electronic states, 2 runs (84 to 91 atoms): 87 to 102 s each on 16 vCPUs (AMD EPYC).", "optB88-vdW single point on a slab in our DFT code, with a search for lower electronic states, 2 runs (84 to 91 atoms): 23 to 36 s each on 16 vCPUs (AMD EPYC).", "RPBE single point on a slab in our DFT code, with a search for lower electronic states, 2 runs (84 to 91 atoms): 21 to 64 s each on 16 vCPUs (AMD EPYC, Intel Xeon).", "searches for saddles and their ends with a learned potential, and not DFT (91 atoms): 21 s on one shared H100.", "rev-vdW-DF2 force constants of an adsorbate by finite differences in our DFT code, 2 runs (91 atoms): 209 to 303 s each on 16 vCPUs (AMD EPYC)."]}